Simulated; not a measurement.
{"formula": "Ag3FeBr2F6", "space_group": "C2", "property": "relaxed structure and formation energy", "method": {"name": "r²SCAN+U (U = 2.5 eV on Fe)", "program": "dft", "known_error": "On oxides and halides with a U in our tests, it missed measured formation enthalpies by 0.03 eV per atom and volumes by 1% on average. Its competing phases and elements may have used any of our builds. Put on one zero, their energies agreed within 0.13 meV per atom in nine of ten, but about one magnetic run in fifty ended in another state."}, "notes": ["A learned potential took the relaxation's first steps, and DFT finished it. No distortion of lower symmetry was looked for, except any that an order of spins or orbitals brings, so the crystal may be unstable against one.", "The hull is built from a list of measured and predicted phases of these elements, in the same method. Most of those were relaxed by a learned potential and then loosely by DFT, which in a few left the potential's cell as it was.", "The energies of the metals with a U, and of O₂, F₂ and Cl₂, each have a shift that is fitted to measured formation enthalpies.", "In our tests on fluorides of Cr and Co, the method favoured the metal's higher valence by about 0.2 eV per metal atom, which bears on the energy above the hull.", "The states at the Fermi level are averaged over about 0.1 eV.", "A label such as Ag1 counts that element's sites, in the structure's order.", "The formation energy is relative to fcc Ag, Fe's fitted energy, solid Br₂ and F₂'s fitted energy.", "Our list of phases has no other structure of this formula, so none was compared.", "r²SCAN+U can choose the wrong magnetic order, or give one to a crystal that really has none."], "caution": "Some of these results are doubtful; see the notes after them.", "values": {"formation_energy_eV_per_atom": -1.446, "energy_above_hull_meV_per_atom": 58, "band_gap_eV": 0.0, "states_at_fermi_level_per_eV_per_atom": 0.36, "unenhanced_sommerfeld_coefficient_mJ_per_K2_per_mol_of_atoms": 0.84, "density_g_per_cm3": 5.23, "volume_Å3_per_atom": 17.27, "magnetic_order": "ferrimagnetic", "kind_of_order_is_decided_in_this_method": true, "net_moment_μB_per_formula_unit": 3.0, "dimensions_of_bonding": 3, "is_polar": true, "nearest_neighbours_Å": {"Fe–F": 1.89, "Ag–F": 2.26, "Ag–Br": 2.59}, "neighbours": {"Ag1": "4 F (2 at 2.29 and 2 at 2.34 Å) and 2 Br at 2.59 Å [AgF₄Br₂ octahedron, uneven bonds, angles 84 to 96°]", "Ag2": "3 F (1 at 2.26, 1 at 2.35 and 1 at 2.41 Å) and 3 Br (1 at 2.61, 1 at 2.62 and 1 at 3.22 Å)", "Fe": "6 F (2 at 1.89, 2 at 1.95 and 2 at 1.98 Å) [FeF₆ octahedron, angles 84 to 96°]", "Br": "4 Ag (3 at 2.59 to 2.62 and 1 at 3.22 Å)", "F1 and F3": "1 Fe at 1.95 to 1.98 Å and 2 Ag at 2.26 to 2.41 Å", "F2": "1 Fe at 1.89 Å and 1 Ag at 2.29 Å (Fe–F–Ag 145°)"}, "shortest_distances_of_other_pairs_Å": {"Ag–Ag": 3.31, "Ag–Fe": 3.44}, "lowest_mixture_of_other_formulas": [{"formula": "AgF2", "space_group": "Pbca", "share_of_atoms": 0.375, "formation_energy_eV_per_atom": -1.342, "structure_is_from": "the Materials Project"}, {"formula": "FeF3", "space_group": "R-3c", "share_of_atoms": 0.333, "formation_energy_eV_per_atom": -2.638}, {"formula": "Ag3Br4", "space_group": "C2/m", "share_of_atoms": 0.292, "formation_energy_eV_per_atom": -0.418, "structure_is_by_analogy": true}], "energy_above_that_mixture_meV_per_atom": 58}, "structure": {"cell": {"a": 12.791, "b": 6.238, "c": 5.196, "beta": 90.55}, "sites": [["Ag", "2a", 0, 0, 0], ["Ag", "4c", 0.2193, 0.2036, 0.4229], ["Fe", "2b", 0, 0.5146, 0.5], ["Br", "4c", 0.1931, 0.9993, 0.8578], ["F", "4c", 0.0493, 0.2795, 0.2756], ["F", "4c", 0.0493, 0.7292, 0.2737], ["F", "4c", 0.1393, 0.4954, 0.6527]], "relaxed_in": "r²SCAN+U (U = 2.5 eV on Fe)", "before_relaxation": {"source": "a calculated one from the Alexandria database", "space_group": "C2/m", "cell": {"a": 12.439, "b": 6.387, "c": 5.337, "beta": 92.69}, "sites": [["Ag", "2a", 0, 0, 0], ["Ag", "4f", 0.25, 0.25, 0.5], ["Fe", "2d", 0, 0.5, 0.5], ["Br", "4i", 0.1949, 0, 0.8547], ["F", "4i", 0.3644, 0, 0.3022], ["F", "8j", 0.0644, 0.2754, 0.2975]]}}, "notes_on_the_results": {"notes": ["The crystal's relaxation moved far from the starting structure.", "The crystal's relaxation began in space group C2/m with 12 atoms in the primitive cell, and didn't keep that symmetry.", "Through its 2 Br and 4 F, Ag1 shares edges with 2 Ag, and corners with 4 Ag (Ag–Br–Ag 112 to 125°) and 4 Fe. Through its 3 Br and 3 F, Ag2 shares edges with 3 Ag and 1 Fe, and corners with 6 Ag (Ag–Br–Ag 112 to 138°) and 1 Fe. Through its 6 F, Fe shares edges with 2 Ag, and corners with 6 Ag.", "Occupations of the d shells' natural orbitals, out of 1 for each spin, with U = 2.5 eV on Fe: Fe, majority 0.99 × 3, 0.98, 0.97 and minority 0.22, 0.21, 0.09, 0.08 × 2.", "The electrons with a U may settle in several states, and this is the lowest that a search found in this cell.", "The crystal comes out as a metal with its U, which suits insulators: a U favours moments, and an order of charges or orbitals that would open a gap can be missed."]}, "run_times": {"relaxation_and_ground_state": ["The learned potential PET-OMat, first guess at the structure, which DFT may not use (12 atoms): 19 s on 4 vCPUs (AMD EPYC).", "r²SCAN+U single point, 18 runs (12 atoms): from 18 s (90 k-points, light settings) to 68 s (90 k-points, spin-polarised, light settings) on 4 vCPUs (Intel Xeon), summing to 11 min.", "r²SCAN+U single point, 23 runs (spin-polarised): from 8 s (12 atoms, 128 k-points, light settings) to 67 s (24 atoms, 216 k-points) on 16 vCPUs, summing to 9.1 min.", "r²SCAN+U search for the lowest filling of the orbitals, 3 runs (12 atoms, 18 k-points, spin-polarised, light settings): 19 s to 3.1 min each on 4 vCPUs (Intel Xeon), summing to 3.9 min.", "r²SCAN+U relaxation, 4 runs (spin-polarised): from 70 s (24 atoms, 210 k-points, 6 steps) to 2.1 min (12 atoms, 192 k-points, 15 steps) on 16 vCPUs, summing to 7.3 min.", "r²SCAN+U single point, 2 runs (12 atoms, 90 k-points, spin-polarised, light settings): 51 to 68 s each on 4 vCPUs (Intel Xeon).", "r²SCAN+U single point, 4 runs (24 atoms, spin-polarised, light settings): from 30 s (48 k-points) to 78 s (72 k-points) on 16 vCPUs, summing to 3.2 min.", "r²SCAN+U single point with band energies, 2 runs (12 atoms, 432 k-points, spin-polarised): 45 s (bands at 27 k-points) and 48 s (bands at 300 k-points) on 16 vCPUs.", "Together these used 6.8 vCPU-hours."]}}